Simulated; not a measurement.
{"reaction": "TiCl4(PMe3) → TiCl4 + PMe3", "what": "Loss of PMe3 from tetrachloro(trimethylphosphine)titanium as a neutral molecule, in the gas", "ligands": {"PMe3": "trimethylphosphine"}, "about": "Each species is calculated as one uncharged molecule in vacuum, in its lowest form found, whatever its form in a real solid, liquid or vapour. Molecules are chosen to fill series, and some have never been made.", "series": ["Loss of PMe3 from MCl4(PMe3) as a neutral molecule, in the gas", "Loss of L from TiCl4L as a neutral molecule, in the gas", "Loss of PMe3 from Ti(PMe3)Z4 as a neutral molecule, in the gas"], "method": {"program": "The DFT code, in Gaussian basis sets, with all electrons and scalar relativity (X2C).", "structures": "Shapes, conformers and spins were searched with the learned potential OrbMol-v2. The lowest few of each spin were then relaxed in PBE0-D3(BJ), which also gave the harmonic vibrations. That used x2c-TZVPPall on C and H, and the energies' basis on other atoms.", "energies": "Single points on those structures, each with a search for lower electronic states, in x2c-TZVPPall (quadruple zeta from K on) with added diffuse functions, and with no counterpoise correction. Open shells are unrestricted, and so is a singlet where that lowers it. Each species has the spin that is lowest in ωB97M-V, which is the main method. ωB97M(2) is a double hybrid.", "CCSD(T)": "On restricted Hartree–Fock orbitals, in x2c-TZVPPall, plus MP2's change on going to x2c-QZVPPall with added diffuse functions. Hf to Hg instead have cc-pwCVTZ-PP and cc-pwCVQZ-PP, with core potentials. The valence is correlated, with any shells just under it, and the rest is frozen. It isn't extrapolated to a complete basis.", "thermal_terms": "An ideal gas at 1 bar, of rigid rotors with PBE0-D3(BJ)'s unscaled harmonic vibrations. The entropy of modes under about 100 cm⁻¹ is damped by Grimme's formula. Only one conformer counts, so entropies and free energies of floppy molecules are rough. All the methods share these terms, and the spin–orbit shift.", "charges_and_bond_orders": "Intrinsic charges and spin populations come from the DFT code's own form of intrinsic atomic orbitals, and bond orders are Wiberg–Mayer indices in similar orbitals.", "spin_orbit_coupling": "Only degenerate radicals' first-order lowering is counted, from their PBE0 orbitals, or for a free atom from the DFT code's built-in PBE atom."}, "check_against_measurements": "This reaction counts as unchecked, as the check had too few cases like it. On 25 measured binding enthalpies of neutral ligands (mostly CO on transition metals, and amines and ethers on group 13), ωB97M-V is off by a mean of 13 kJ/mol (12%), and misses the marks that were set beforehand.", "check_of_the_search": "Of 139 random reactions that were searched again, with 2.5 times the effort and other random starts, 0 of 263 species and 2 of 32 saddles came out over 4 kJ/mol lower. The largest fall in a barrier was 41 kJ/mol (13%). The reaction enthalpies moved by a mean of 0.1 kJ/mol (0.04%). That leaves out 1 whose repeat hadn't ended.", "products_less_reactants": {"enthalpy_at_298_K_kJ_per_mol": {"ωB97M-V": 78.1, "PBE0-D3(BJ)": 89.7, "r²SCAN-D4": 79.0, "ωB97M(2)": 79.9, "CCSD(T)": 80.0}, "agreement": "The 5 values agree on its sign. They span 12 kJ/mol, or 15% of ωB97M-V's.", "its_parts_kJ_per_mol": {"ωB97M-V electronic energy": 84.9, "spin–orbit shift": 0.0, "PBE0-D3(BJ) zero-point energy": -5.4, "heating to 298 K": -1.4}, "PBE0-D3(BJ)_entropy_at_298_K_J_per_mol_K": 160, "ωB97M-V_Gibbs_energy_at_1_bar_kJ_per_mol": {"298 K": 30, "500 K": -4, "700 K": -38}, "D3(BJ)_dispersion's_part_of_PBE0's_value_kJ_per_mol": 28.4}, "the_broken_bond_in_PBE0-D3(BJ)": {"ligand": "PMe3", "distances_Å": {"Ti–P": 2.609}, "bond_order": 0.46, "relaxed_force_constant_N_per_m": 91, "ligand's_intrinsic_charge_e": 0.3, "ligand's_Bader_charge_e": 0.21, "electronic_energy_to_part_the_unrelaxed_fragments_kJ_per_mol": 146, "their_relaxation_afterwards_kJ_per_mol": {"the rest": -38, "the ligand": -11}}, "ceilings_on_the_rate": {"method": "A rough ceiling, as no path was searched: the equilibrium constant, times the rate at which the two products would rejoin if every collision of hard spheres 5 Å across did so, and at most kT/h. A barrier to rejoining, a change of spin or the need to line up makes the real rate lower, perhaps by powers of ten. It's the forward rate alone, in the high-pressure limit, so a small molecule at a reactor's pressure can be far slower, and a surface far faster. The rates aren't checked against measurements, and an error of 10 kJ/mol changes one 8-fold at 300 °C. The methods share their entropies, whose error can be tenfold too, and isn't in the spread.", "200 °C": {"log10_of_the_rate_per_s": {"ωB97M-V": 9.7, "PBE0-D3(BJ)": 8.4, "r²SCAN-D4": 9.6, "ωB97M(2)": 9.5, "CCSD(T)": 9.5}, "spread_across_methods_in_powers_of_ten": 1.3, "in_ωB97M-V": {"set_by": "the products' parting", "ΔH_kJ_per_mol": 75, "log10_of_the_prefactor_of_exp(−ΔH/RT)_per_s": 18.0}}, "300 °C": {"log10_of_the_rate_per_s": {"ωB97M-V": 11.2, "PBE0-D3(BJ)": 10.1, "r²SCAN-D4": 11.1, "ωB97M(2)": 11.0, "CCSD(T)": 11.0}, "spread_across_methods_in_powers_of_ten": 1.1, "in_ωB97M-V": {"set_by": "the products' parting", "ΔH_kJ_per_mol": 74, "log10_of_the_prefactor_of_exp(−ΔH/RT)_per_s": 17.9}}, "400 °C": {"log10_of_the_rate_per_s": {"ωB97M-V": 12.2, "PBE0-D3(BJ)": 11.3, "r²SCAN-D4": 12.2, "ωB97M(2)": 12.1, "CCSD(T)": 12.1}, "spread_across_methods_in_powers_of_ten": 0.9, "in_ωB97M-V": {"set_by": "the products' parting", "ΔH_kJ_per_mol": 72, "log10_of_the_prefactor_of_exp(−ΔH/RT)_per_s": 17.8}}}, "species": [{"species": "TiCl4(PMe3)", "name": "tetrachloro(trimethylphosphine)titanium", "formula": "C3H9Cl4PTi", "spin": "singlet", "starts_relaxed": {"by the learned potential": 40, "by DFT, until clearly higher": 2}, "in_PBE0-D3(BJ)": {"bonds_to_the_centre": [{"ligand": "Cl", "count": 4, "distances_Å": {"Ti–Cl": 2.217}, "bond_order": 0.95, "relaxed_force_constant_N_per_m": 188, "ligand's_intrinsic_charge_e": -0.36}, {"ligand": "PMe3", "count": 1, "distances_Å": {"Ti–P": 2.609}, "bond_order": 0.46, "relaxed_force_constant_N_per_m": 91, "ligand's_intrinsic_charge_e": 0.3}], "angles_degrees": {"Cl–Ti–Cl": [98, 118], "Cl–Ti–P": [82, 180]}, "centre's_charge_e": {"intrinsic": 1.14, "Bader": 2.06}, "dipole_moment_D": 6.46, "highest_filled_level_eV": -7.45, "orbital_gap_eV": 4.34, "zero_point_energy_kJ_per_mol": 316.0, "entropy_at_298_K_J_per_mol_K": 506, "strongest_harmonic_infrared_bands_[cm⁻¹,km/mol]": [[437, 231], [454, 267], [964, 47], [974, 121], [1308, 39]], "atoms_Å": "Ti 0.000 0.000 0.000; Cl -0.845 0.681 -1.933; Cl -1.777 -1.086 0.765; Cl 1.429 -1.695 -0.030; Cl 0.193 1.491 1.629; C 1.799 3.042 -1.214; P 2.089 1.279 -0.899; C 3.515 1.247 0.221; C 2.731 0.637 -2.470; H 0.999 3.145 -1.946; H 1.486 3.522 -0.287; H 2.702 3.526 -1.589; H 3.806 0.211 0.396; H 4.358 1.797 -0.202; H 3.230 1.693 1.173; H 3.005 -0.410 -2.340; H 1.949 0.700 -3.226; H 3.603 1.205 -2.798"}}, {"species": "TiCl4", "name": "titanium tetrachloride", "formula": "Cl4Ti", "spin": "singlet", "starts_relaxed": {"by the learned potential": 16, "by DFT, until clearly higher": 3}, "in_PBE0-D3(BJ)": {"bonds_to_the_centre": [{"ligand": "Cl", "count": 4, "distances_Å": {"Ti–Cl": 2.163}, "bond_order": 1.08, "relaxed_force_constant_N_per_m": 269, "ligand's_intrinsic_charge_e": -0.29}], "angles_degrees": {"Cl–Ti–Cl": [109]}, "centre's_charge_e": {"intrinsic": 1.18, "Bader": 2.06}, "dipole_moment_D": 0.0, "highest_filled_level_eV": -9.63, "orbital_gap_eV": 5.93, "zero_point_energy_kJ_per_mol": 15.2, "entropy_at_298_K_J_per_mol_K": 351, "strongest_harmonic_infrared_bands_[cm⁻¹,km/mol]": [[509, 438]], "atoms_Å": "Ti 0.000 0.000 0.000; Cl 1.561 -1.172 -0.932; Cl 0.659 2.050 0.199; Cl -0.437 -0.809 1.957; Cl -1.782 -0.070 -1.223"}}, {"species": "PMe3", "name": "trimethylphosphine", "formula": "C3H9P", "smiles": "CP(C)C", "spin": "singlet"}], "run_times": ["search over shapes, conformers and spins, with the learned potential OrbMol-v2, 3 runs (5 to 18 atoms): 17 to 112 s each on 4 vCPUs (AMD EPYC).", "PBE0-D3(BJ) relaxations and vibrations, in the DFT code (18 atoms): 429 s on 8 vCPUs (AMD EPYC).", "single points in four functionals, with PBE0's charges and bond orders, in the DFT code (18 atoms): 208 s on 8 vCPUs (AMD EPYC).", "PBE0-D3(BJ) relaxations and vibrations, in the DFT code, 2 runs (5 to 13 atoms): 23 to 136 s each on 4 vCPUs (AMD EPYC).", "single points in four functionals, with PBE0's charges and bond orders, in the DFT code, 2 runs (5 to 13 atoms): 36 to 56 s each on 4 vCPUs (AMD EPYC).", "CCSD(T) in a triple-zeta basis, and MP2 in a quadruple-zeta one, in the DFT code (18 atoms): 591 s on 32 vCPUs (AMD EPYC).", "CCSD(T) in a triple-zeta basis, and MP2 in a quadruple-zeta one, in the DFT code (5 atoms): 25 s on 8 vCPUs (AMD EPYC).", "CCSD(T) in a triple-zeta basis, and MP2 in a quadruple-zeta one, in the DFT code (13 atoms): 18 s on 16 vCPUs (AMD EPYC).", "PBE0-D3(BJ) single points of the two unrelaxed fragments, in the DFT code (5 atoms): 11 s on 8 vCPUs (AMD EPYC)."]}